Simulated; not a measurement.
{"formula": "CaMg3Au", "space_group": "P2_1/m", "property": "Bader charges", "method": {"name": "r²SCAN, with Bader's analysis of the density", "program": "our DFT code", "known_error": "In our tests on over 100 crystals, our DFT code's and VASP's mean charges of an element differed by 0.01 e in the median, and by about 0.3 e at most, in perchlorates, where our DFT code's match a calculation with all the electrons."}, "notes": ["Sites are numbered by element in the order of the structure's list, and are given only where an element's atoms differ by 0.05 e or more.", "A Bader charge is not an oxidation state: in a salt it's usually smaller, and in an alloy it also counts how the atoms share the space.", "Our own script averages the atoms' charges, and gives any maximum of the density on a bond between two like atoms of a non-metal or metalloid to those atoms.", "Electrons between the atoms, as in an electride, count as an atom's unless the density has a maximum there.", "The values leave out spin–orbit coupling."], "values": {"mean_charges_e": {"Ca": 1.35, "Mg": 0.6, "Au": -3.14}, "charges_of_unlike_sites_e": {"Mg1": 0.23, "Mg2": 0.78}, "mean_basin_volumes_Å3": {"Ca": 15.5, "Mg": 18.6, "Au": 48.2}}, "structure": {"cell": {"a": 5.714, "b": 5.963, "c": 7.478, "beta": 110.45}, "sites": [["Ca", "2e", 0.0932, 0.25, 0.3843], ["Mg", "2e", 0.0411, 0.25, 0.8919], ["Mg", "4f", 0.4919, 0.5016, 0.2033], ["Au", "2e", 0.6715, 0.25, 0.5396]], "relaxed_in": "r²SCAN", "starting_structure": "a calculated one from the Alexandria database"}, "ground_state": {"method": "r²SCAN", "program": "our DFT code", "energy_above_hull_meV_per_atom": 50, "magnetic_order": "none"}, "run_times": {"this_property": ["Our DFT code, r²SCAN single point with Bader charges (10 atoms, 392 k-points): 16 s on 16 vCPUs (AMD EPYC)."]}}